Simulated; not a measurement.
{"formula": "CaFeO(AsO4)", "space_group": "P2_12_12_1", "property": "Bader charges", "method": {"name": "r²SCAN+U (U = 2.5 eV on Fe), with Bader's analysis of the density", "program": "our DFT code", "known_error": "In our tests on over 100 crystals, our DFT code's and VASP's mean charges of an element differed by 0.01 e in the median, and by about 0.3 e at most, in perchlorates, where our DFT code's match a calculation with all the electrons."}, "notes": ["Sites are numbered by element in the order of the structure's list, and are given only where an element's atoms differ by 0.05 e or more.", "A Bader charge is not an oxidation state: in a salt it's usually smaller, and in an alloy it also counts how the atoms share the space.", "Our own script averages the atoms' charges, and gives any maximum of the density on a bond between two like atoms of a non-metal or metalloid to those atoms.", "The remaining notes are on the crystal's structure and ground state.", "In our tests on oxides, the gap in r²SCAN with a U missed measured ones by 0.5 eV on average, and was about as often too wide as too narrow.", "r²SCAN+U can choose the wrong magnetic order, or give one to a crystal that really has none."], "structure": {"cell": {"a": 5.905, "b": 7.614, "c": 8.938}, "sites": [["Ca", "4a", 0.0207, 0.1573, 0.1648], ["Fe", "4a", 0.247, 0.2601, 0.5072], ["As", "4a", 0.0218, 0.6017, 0.6943], ["O", "4a", 0.0097, 0.136, 0.4178], ["O", "4a", 0.0092, 0.9237, 0.9215], ["O", "4a", 0.099, 0.7645, 0.5785], ["O", "4a", 0.231, 0.1332, 0.7194], ["O", "4a", 0.2423, 0.577, 0.8137]], "relaxed_in": "r²SCAN+U (U = 2.5 eV on Fe)", "starting_structure": "a calculated one from the Materials Project"}, "values": {"mean_charges_e": {"Ca": 1.66, "Fe": 1.92, "As": 2.8, "O": -1.28}, "charges_of_unlike_sites_e": {"O1": -1.23, "O2": -1.3, "O3": -1.28, "O4": -1.27, "O5": -1.28}, "mean_basin_volumes_Å3": {"Ca": 12.4, "Fe": 7.8, "As": 7.6, "O": 14.6}}, "ground_state": {"method": "r²SCAN+U", "program": "our DFT code", "energy_above_hull_meV_per_atom": 49, "magnetic_order": "antiferromagnetic"}, "run_times": {"this_property": ["Our DFT code, r²SCAN+U single point with Bader charges (32 atoms, 120 k-points, spin-polarised): 2.8 min on 16 vCPUs (AMD EPYC)."]}}